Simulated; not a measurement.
{"formula": "Y3Ge4", "space_group": "Cmcm", "property": "Seebeck coefficient against doping and temperature", "of": {"carriers": "holes"}, "method": {"name": "Boltzmann equation at a constant relaxation time, on r²SCAN's bands with spin–orbit coupling", "program": "The DFT code and BoltzTraP2 26.3.1", "known_error": "In our tests on six undoped semimetals at 300 K, it had the wrong sign in four, and missed the measured coefficients by 9 to 177 μV/K. In later tests with the DFT code on ScAs and WSi₂, whose bands overlap by over 1 eV, it had the right signs, and missed their small coefficients by up to 7 μV/K. Our only test on a doped crystal whose bands overlap by over 0.1 eV in r²SCAN was Cu₃SbSe₄, which is really a semiconductor, and there it missed measured coefficients by up to 340 μV/K."}, "notes": ["Each mass is that of one parabolic band with as many holes and the same conductivity or Seebeck coefficient. Those are of the holes alone, and count the undoped crystal's own among them.", "The values without an axis are for grains of all orientations side by side.", "While one sign of carrier conducts, the coefficient depends on how the relaxation time changes with energy, and not on its length. The second set of values has scattering in proportion to the density of states, which in doped crystals missed measurements by more, nearly always falling short, and sometimes had the wrong sign. Among undoped semimetals it had the measured sign in CoSi, NbP, NbAs, TaAs and ScAs, but on r²SCAN's bands not in Fe₂VAl.", "Doping only moves the Fermi level in the static crystal's bands, which is crude at 10²¹ per cm³. Phonon drag and polarons are left out, and whether the crystal can be so doped or so heated isn't calculated."], "caution": "Some of these results are doubtful; see the notes after them.", "values": {"seebeck_coefficient_microvolt_per_K": null}, "structure": {"cell": {"a": 4.076, "b": 10.673, "c": 14.266}, "sites": [["Y", "4c", 0, 0.0459, 0.25], ["Y", "8f", 0, 0.3308, 0.0966], ["Ge", "4a", 0, 0, 0], ["Ge", "4c", 0, 0.7729, 0.25], ["Ge", "8f", 0, 0.3797, 0.6091]], "relaxed_in": "r²SCAN", "starting_structure": "a calculated one from the Materials Project"}, "ground_state": {"method": "r²SCAN", "program": "dft", "energy_above_hull_meV_per_atom": 1, "magnetic_order": "none"}, "notes_on_the_results": {"notes": ["The interpolation misses further points by about 18 meV, which is more than our check allows. So the figures are only a guide, and aren't counted as this crystal's values.", "The undoped crystal's own electrons and holes change the coefficient by 10 μV/K or more up to 10²¹ per cm³ at 300 K, up to 10²¹ at 600 K and up to 10²¹ at 900 K, and the second set's often at heavier doping and lower temperature too. Those values hang on the overlap, and on giving electrons and holes the same relaxation time. r²SCAN can close a real gap.", "The bands have an overlap of 1.56 eV, against an overlap of 1.51 eV without spin–orbit coupling. A narrow gap or an overlap can change much with the method, and these results with it.", "Within 0.3 eV of their top, the valence bands have maxima at a point near k = (0, 0.85, 0) (2 valleys) and at a point near k = (0.14, 0.99, 0.5) (2 valleys, 0.11 eV lower). Here k is in the reciprocal axes of the conventional cell. Valleys with a barrier of under 15 meV between them count as one.", "BoltzTraP2 interpolated the bands from 776 k-points that symmetry leaves distinct, and misses further points in and around the overlap by about 18 meV.", "If the real crystal has a gap, even HSE06 may leave it too narrow or closed, since the structure was relaxed without one, which can move the bonds that set it.", "The undoped values hang on the overlap, and the coefficient above all on the assumption that electrons and holes have the same relaxation time. At 300, 600 and 900 K the two sets disagree even in its sign, so the bands alone don't settle it.", "The highest power factor is sought among the dopings of 10¹⁷ to 10²¹ per cm³ that give the coefficient the carriers' own sign, and leave the Fermi level within 0.5 eV of the overlap. At 300, 600 and 900 K it is still rising at one of those limits. At 300, 600 and 900 K its coefficient is under 100 μV/K in size, so the carriers' own conduction of heat would leave a poor thermoelectric."]}, "run_times": {"this_property": ["r²SCAN+SOC single point with band energies, 7 runs (14 atoms, 160 k-points): from 35 s (bands at 40 k-points) to 67 s (bands at 128 k-points) on 16 vCPUs (AMD EPYC), summing to 6.4 min.", "BoltzTraP2, band interpolation and Boltzmann transport (14 atoms, 22 bands, 776 irreducible k-points): 47 s on 4 vCPUs (AMD EPYC).", "BoltzTraP2, band interpolation and search for valleys (14 atoms, 22 bands, 776 irreducible k-points): 31 s on 4 vCPUs (AMD EPYC).", "Together these used 1.8 vCPU-hours."]}}